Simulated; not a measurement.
{"formula": "CuFeSe2", "space_group": "P-42m", "property": "relaxed structure and ground state", "method": {"name": "r²SCAN", "program": "VASP 6.6.1", "in_general": "The crystal is relaxed with density functional theory in VASP, a plane-wave PAW code, using r²SCAN, a meta-GGA functional, with spin. DFT starts from a learned potential's guess (PET-MAD or PET-OMat) where that lies near the starting structure, and from the starting structure too where the guess goes far. A few collinear magnetic orders are tried wherever a moment survives, and the relaxation keeps the starting symmetry unless such an order lowers it. All this is at 0 K, for perfectly ordered crystals, without zero-point energy, spin–orbit coupling, a Hubbard U or long-range dispersion forces. VASP gives the energies, forces and stresses, and our own optimiser moves the atoms and the cell, with the stress corrected for the finite cutoff.", "caveats": ["X-rays barely tell Cu from Fe. Here Fe is on two sites in equal numbers, as Mössbauer spectra show. The structure was published in P-42c, but lies within 0.1 Å of one in P-42m with half the cell."]}, "structure": {"cell": {"a": 5.537, "c": 5.587}, "sites": [["Cu", "2e", 0.5, 0, 0], ["Fe", "1a", 0, 0, 0], ["Fe", "1c", 0, 0, 0.5], ["Se", "4n", 0.2474, 0.2474, 0.2537]], "relaxed_in": "r²SCAN", "starting_structure": "a guess, made by exchanging Cu and Fe in an entry of the Crystallography Open Database", "before_relaxation": {"space_group": "P-42c", "cell": {"a": 5.53, "c": 11.049}, "sites": [["Fe", "2a", 0, 0, 0.25], ["Fe", "2e", 0, 0, 0], ["Cu", "4m", 0, 0.5, 0.0001], ["Se", "8n", 0.2487, 0.2597, 0.1254]]}}, "values": {"volume_Å3_per_atom": 21.41, "density_g_per_cm3": 5.38, "formation_energy_eV_per_atom": -0.393, "cohesive_energy_eV_per_atom": 3.8, "band_gap_eV": 0.59, "least_direct_gap_eV": 0.87, "magnetic_order": "antiferromagnetic", "net_spin_moment_μB_per_formula_unit": 0.0, "largest_atomic_spin_moment_μB": 3.29}, "notes_on_the_results": {"notes": ["Relaxed CuFeSe₂: space group P-42m, 8 atoms in the primitive cell, 21.41 Å³ per atom, 5.38 g/cm³", "The crystal began in space group P-42c with 16 atoms in the primitive cell, and ended within 0.03 Å of this higher symmetry.", "Neighbours: Cu has 4 Se at 2.42 Å and 2 Fe at 2.77 Å [CuSe₄ tetrahedron]. Fe1 has 4 Se at 2.40 Å, 4 Cu at 2.77 Å and 2 Fe at 2.79 Å [FeSe₄ tetrahedron]. Fe2 has 4 Se at 2.38 Å and 2 Fe at 2.79 Å [FeSe₄ tetrahedron]. Se has 2 Fe at 2.38 and 2.40 Å and 2 Cu at 2.42 Å. The shortest Cu–Cu distance is 3.92 Å.", "DFT ends in this structure both from the starting structure and from a learned potential's guess.", "Formation energy: −0.393 eV per atom, from fcc Cu (space group Fm-3m), ferromagnetic bcc Fe (space group Im-3m) and trigonal Se (space group P3_121).", "Magnetism: antiferromagnetic, with no net moment. Spins are opposed in all of the Fe1–Fe2 pairs at 2.79 Å. The spins form alternating (102) layers, 2.5 Å apart. The moments within atomic spheres, whose radii are about 0.4 of each atom's shortest bond and so grow with it, are Fe2 ±3.29; Fe1 ±3.19; Cu ±0.05 and 0.00 μB.", "This is the lowest state found from 16 collinear starts. On the structure relaxed from parallel spins, rougher runs with fewer k-points give the states these energies in meV per Fe, by the share of pairs that are opposed: this order (all of Fe1–Fe2 at 2.71 Å, none of Fe2–Fe2 at 5.42 Å and half at 5.57 Å), −345; all of Fe1–Fe2 at 2.71 Å, none of Fe2–Fe2 at 5.42 Å and none at 5.57 Å, −341; all of Fe1–Fe2 at 2.71 Å, none of Fe2–Fe2 at 5.42 Å and all at 5.57 Å, −340; parallel, 0. With each relaxed and with the full k-points, this state lies 374 meV per Fe below parallel spins. The list leaves out further states, from −167 up. In the list, the state at 0 is a metal.", "Band gap (r²SCAN): 0.59 eV, indirect. The least direct gap is 0.87 eV. That is in the zone of the magnetic cell, which is twice as large as the crystal's primitive cell and folds its bands."]}, "run_times": {"this_calculation": ["The learned potential PET-OMat, first guess at the structure, which DFT may not use (16 atoms): 8 s on 4 vCPUs (Intel Xeon).", "VASP, r²SCAN single point, 11 runs (16 atoms, light settings): from 5.7 min (16 k-points, spin-polarised) to 12 min (64 k-points, spin-polarised) on 4 vCPUs, summing to 98 min.", "VASP, r²SCAN single point, 10 runs (spin-polarised): from 6.1 min (16 atoms, 64 k-points) to 45 min (32 atoms, 32 k-points, light settings) on 16 vCPUs, summing to 3.6 h.", "The learned potential PET-OMat, finite-difference Hessian to precondition DFT's relaxation, 10 runs: from 7 s (16 atoms) to 11 s (32 atoms) on 4 vCPUs, summing to 90 s.", "VASP, r²SCAN relaxation, 7 runs: from 21 min (16 atoms, 64 k-points, spin-polarised, 3 steps) to 5.9 h (32 atoms, 3×3×3 k-mesh, spin-polarised, 21 steps) on 16 vCPUs, summing to 10 h.", "VASP, r²SCAN relaxation, 3 runs (32 atoms, spin-polarised): from 54 min (32 k-points, 3 steps) to 1.7 h (32 k-points, 5 steps) on 32 vCPUs, summing to 4.3 h.", "VASP, r²SCAN single point with band energies (16 atoms, 64 k-points, bands at 114 k-points, spin-polarised): 46 min on 16 vCPUs (AMD EPYC).", "Together these used 381 vCPU-hours."]}}